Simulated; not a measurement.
{"formula": "SrCaB5O9Cl·H2O", "space_group": "P1", "property": "electric field gradients and quadrupole couplings", "method": {"name": "r²SCAN", "program": "dft", "known_error": "In our tests on 74 crystals, 83 quadrupole couplings of various elements lay typically 10% from the measured ones, and within 25% four times in five, though small ones can be far off."}, "notes": ["The gradients are for atoms at rest. Vzz is the tensor's principal value of largest size. A coupling is the size of eQVzz/h, for the isotope's tabulated quadrupole moment Q (Stone, IAEA, INDC(NDS)-0833, 2021). A site's number counts its element's sites in the structure's order.", "Our tests had no ²H. Where water or a CH₃, NH₃ or NH₄ group turns, a measured coupling is an average, and can be far smaller.", "The remaining notes are on the crystal's structure and ground state.", "The gap in r²SCAN is typically 20 to 30% too narrow, by our tests."], "caution": "Some of these results are doubtful; see the notes after them.", "structure": {"cell": {"a": 6.384, "b": 6.464, "c": 6.621, "alpha": 75.85, "beta": 60.99, "gamma": 60.75}, "sites": [["Sr", "1a", 0.0281, -0.0275, -0.0132], ["Ca", "1a", 0.8871, 0.4576, 0.4484], ["H", "1a", -0.1093, 0.5753, 0.9981], ["H", "1a", 0.1861, 0.4042, 0.9389], ["B", "1a", 0.3522, 0.9789, 0.3301], ["B", "1a", 0.3779, 0.5693, 0.439], ["B", "1a", 0.4911, 0.1296, 0.5397], ["B", "1a", 0.5918, 0.0258, 0.8785], ["B", "1a", 0.9554, 0.8992, 0.4814], ["O", "1a", 0.0365, 0.5427, 0.0333], ["O", "1a", 0.1063, 0.0323, 0.3193], ["O", "1a", 0.1312, 0.6404, 0.4551], ["O", "1a", 0.2855, 0.1394, 0.497], ["O", "1a", 0.3972, 0.109, 0.8036], ["O", "1a", 0.4733, 0.7298, 0.4053], ["O", "1a", 0.5402, 0.3427, 0.4697], ["O", "1a", 0.5494, 0.0113, 0.1018], ["O", "1a", 0.7475, 0.9305, 0.4293], ["O", "1a", 0.8524, 0.9661, 0.7203], ["Cl", "1a", 0.6253, 0.5113, 0.9138]], "relaxed_in": "r²SCAN", "starting_structure": "a calculated one from the Materials Project"}, "values": {"sites": {"Sr": {"Vzz_1e21_V_per_m2": 10.3, "asymmetry": 0.64, "isotope": "87Sr", "quadrupole_coupling_size_MHz": 75.8, "highest_NQR_line_MHz": 12.2}, "Ca": {"Vzz_1e21_V_per_m2": -1.58, "asymmetry": 0.56, "isotope": "43Ca", "quadrupole_coupling_size_MHz": 1.56, "highest_NQR_line_MHz": 0.324}, "H1": {"Vzz_1e21_V_per_m2": 3.6, "asymmetry": 0.1, "isotope": "2H", "quadrupole_coupling_size_MHz": 0.248, "highest_NQR_line_MHz": 0.193}, "H2": {"Vzz_1e21_V_per_m2": 3.42, "asymmetry": 0.12, "isotope": "2H", "quadrupole_coupling_size_MHz": 0.236, "highest_NQR_line_MHz": 0.184}, "B1": {"Vzz_1e21_V_per_m2": -0.34, "asymmetry": 0.11, "isotope": "11B", "quadrupole_coupling_size_MHz": 0.335, "highest_NQR_line_MHz": 0.168}, "B2": {"Vzz_1e21_V_per_m2": 2.54, "asymmetry": 0.09, "isotope": "11B", "quadrupole_coupling_size_MHz": 2.5, "highest_NQR_line_MHz": 1.25}, "B3": {"Vzz_1e21_V_per_m2": 0.62, "asymmetry": 0.83, "isotope": "11B", "quadrupole_coupling_size_MHz": 0.605, "highest_NQR_line_MHz": 0.336}, "B4": {"Vzz_1e21_V_per_m2": 2.53, "asymmetry": 0.12, "isotope": "11B", "quadrupole_coupling_size_MHz": 2.49, "highest_NQR_line_MHz": 1.25}, "B5": {"Vzz_1e21_V_per_m2": -0.42, "asymmetry": 0.26, "isotope": "11B", "quadrupole_coupling_size_MHz": 0.416, "highest_NQR_line_MHz": 0.211}, "O1": {"Vzz_1e21_V_per_m2": -12.9, "asymmetry": 0.81, "isotope": "17O", "quadrupole_coupling_size_MHz": 8.0, "highest_NQR_line_MHz": 2.18}, "O2": {"Vzz_1e21_V_per_m2": 8.16, "asymmetry": 0.82, "isotope": "17O", "quadrupole_coupling_size_MHz": 5.05, "highest_NQR_line_MHz": 1.38}, "O3": {"Vzz_1e21_V_per_m2": 7.13, "asymmetry": 0.52, "isotope": "17O", "quadrupole_coupling_size_MHz": 4.41, "highest_NQR_line_MHz": 1.26}, "O4": {"Vzz_1e21_V_per_m2": 9.04, "asymmetry": 0.71, "isotope": "17O", "quadrupole_coupling_size_MHz": 5.59, "highest_NQR_line_MHz": 1.55}, "O5": {"Vzz_1e21_V_per_m2": 7.03, "asymmetry": 0.23, "isotope": "17O", "quadrupole_coupling_size_MHz": 4.35, "highest_NQR_line_MHz": 1.29}, "O6": {"Vzz_1e21_V_per_m2": 7.83, "asymmetry": 0.24, "isotope": "17O", "quadrupole_coupling_size_MHz": 4.85, "highest_NQR_line_MHz": 1.44}, "O7": {"Vzz_1e21_V_per_m2": 8.22, "asymmetry": 0.06, "isotope": "17O", "quadrupole_coupling_size_MHz": 5.09, "highest_NQR_line_MHz": 1.52}, "O8": {"Vzz_1e21_V_per_m2": 9.64, "asymmetry": 0.38, "isotope": "17O", "quadrupole_coupling_size_MHz": 5.97, "highest_NQR_line_MHz": 1.74}, "O9": {"Vzz_1e21_V_per_m2": 8.38, "asymmetry": 0.77, "isotope": "17O", "quadrupole_coupling_size_MHz": 5.19, "highest_NQR_line_MHz": 1.43}, "O10": {"Vzz_1e21_V_per_m2": 8.15, "asymmetry": 0.47, "isotope": "17O", "quadrupole_coupling_size_MHz": 5.05, "highest_NQR_line_MHz": 1.45}, "Cl": {"Vzz_1e21_V_per_m2": 2.56, "asymmetry": 0.95, "Vzz_axis": "at 48° to the line to its nearest atom, an H", "isotope": "35Cl", "quadrupole_coupling_size_MHz": 5.05, "highest_NQR_line_MHz": 2.88}}}, "ground_state": {"method": "r²SCAN", "program": "dft", "energy_above_hull_meV_per_atom": 0, "magnetic_order": "none"}, "notes_on_the_results": {"notes": ["By Löwdin's projections, Cl's p orbital along the axis of Vzz holds 1.84 electrons, and the two across it 1.86 each on average. These counts move charge from anions to cations, so they compare only between sites with like neighbours, and to about 0.03 electron. In our tests an imbalance of under 0.2 electron followed the gradient poorly.", "Where the asymmetry is near 1, Vzz's sign and axis say little.", "The remaining notes are on the crystal's structure and ground state.", "The crystal's relaxation moved far from the starting structure."]}, "run_times": {"this_property": ["r²SCAN single point with electric field gradients (20 atoms, 6×6×6 k-mesh): 11 s on 16 vCPUs (AMD EPYC).", "r²SCAN single point (20 atoms, 6×6×6 k-mesh): 21 s on 16 vCPUs (AMD EPYC).", "Together these used 8.5 vCPU-minutes."]}}